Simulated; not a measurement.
{"film": "PtSi", "face": "PtSi(011)", "precursor": "Pt(CH3)2(cod)", "co_reactants": ["SiH4", "H2"], "abbreviations": {"cod": "1,5-cyclooctadiene, C8H12"}, "about": "A calculated cycle of thermal atomic layer deposition (ALD), in growth on one face of the film itself, so it says nothing of nucleation on another material. Its values are calculated, and use a measurement only where they say so. The precursor and the process may never have been tried, and volatility wasn't calculated. * marks an adsorbed species, (g) a gas and (s) a solid. Formulas show which atoms are joined, and no multiple bonds.", "caveat": "In rev-vdW-DF2's tests of this slab with Cl, CO and an adatom, a finer k-mesh than the energies' moved an energy of adsorption by up to 0.02 eV (1.4%), and more held layers by 0.11 eV (9.7%), where the percentages are of those energies' mean size.", "series": ["Thermal ALD on PtSi(011) with SiH4 and then H2, in which the metal's precursor changes", "Thermal ALD on PtSi(011) from Pt(CH3)2(cod), in which the co-reactant changes", "Thermal ALD from Pt(CH3)2(cod) and SiH4 and then H2, in which the film or its face changes"], "conditions": "Pt(CH3)2(cod) at 10 Pa for 2 s, then SiH4 at 100 Pa for 10 s, then H2 at 100 Pa for 10 s, each followed by 5 s in vacuum.", "method": {"slab": "The slab was cut from the crystal at rev-vdW-DF2's lattice (a = 5.657, b = 3.626, c = 5.967 Å), and is 8.2 Å thick, with its lowest 50% of atoms held and Si outermost. In rev-vdW-DF2 it had the lowest surface energy of 37 endings of 9 low-index faces that aren't polar, each in its smallest cell, at chemical potentials midway between those of the film's equilibria with its two neighbouring solids.", "dft": "Plane-wave PAW DFT in our DFT code. Each adsorbed fragment and each step was calculated alone on a slab about 11 to 14 Å wide. Learned potentials proposed poses and paths, and rev-vdW-DF2 gave the structures and the adsorbates' harmonic vibrations. r²SCAN+rVV10, optB88-vdW and RPBE are single points on those. optB88-vdW is close kin to rev-vdW-DF2, so their agreement shows little. RPBE has no dispersion, and can leave a molecule unbound on those structures, which acts as a false barrier to its landing, so its kinetics means little for bulky precursors.", "network": "The steps were listed by rule: the loss of each ligand, the scissions of small fragments, chosen transfers of H and of ligands, and the ways to volatile products. A step outside that list may be faster. A metal complex or silane that any of our cycles doses is taken only in the pose in which it lands, even where a step makes it on the face. Some have a form that is lower by 0.2 to about 2 eV, so such a step can be far too slow. A larger ligand breaks down only by the one or two routes that a rough search with the learned potential PET-MAD found easiest, and takes H in one order. That choice matters: for one Ru precursor, adding other cycles' carbon fragments cut the growth 7 to 600 times, and the precursor's own deposition thousands of times.", "rates": "Harmonic transition-state theory, on the adsorbates' own modes less a saddle's lowest, with those under 50 cm⁻¹ raised to that, and ideal gases with their full entropy. There's no tunnelling, and equivalent paths count once. Diffusion and a molecule's landing in its adsorbed state are assumed to have no barrier. An atom joins or leaves a solid, with no barrier, as a bare adatom. On a flat face a lone one usually lies well above the solid, so the last ligand may leave more easily at a real step or island. A metal atom can also do so with one of the face's O, as at a kink, and in a further run with one halogen. Either can give etching, which may or may not be real. Where DFT's layers of a compound film's own elements, or of Al or Zn, gather into islands, atoms also pass straight between those and the solids, which can speed etching as well as growth, though a step's values are a lone adatom's. Other atoms first have to leave theirs.", "simulation": "Our own mean-field rate equations, with 15 sites a nm² and nothing fitted to measurements, ran from the clean face for up to 100 cycles. Residues can go on building up for thousands, so even a growth that isn't marked as still changing may later fall, or stop. By-products never return, one with a metal, Si or B but no C or H leaves no faster than its vapour pressure in that functional allows (where it isn't also a reactant, and the calculated solids and 100 Pa of O2 can make it up; RPBE's is often many powers of ten above the others', and can give false etching), and the face keeps its structure. In a cycle, residues stay on top and block the face, and a solid that their chemical potentials favour is only noted. The precursor was also run by itself, on the steps that all its cycles on this face share, and once more with its metal's carbides, nitrides, oxides and phosphides free to grow and one atomic layer of the film within reach. Any carbon of its own can also become graphite, with no barrier, in a third such run, and in no other. In those three its own O, and its N except on a nitride, are crowded as its other fragments are. No other solid has a surface of its own, so the model can miss the growth of an oxide that ends a real window. The cycles ended sooner only where they repeated exactly, or were very slow to integrate. Any others are marked as still changing if their deposit varied by over 5% plus 0.005 atoms a nm² in the last 30, unless they swing. A swing's mean can depend on the time steps. The metal and each calculated compound of the film's two elements can grow, with no barrier to nucleation or to mixing, though a bare metal atom reaches a compound only through its pure solid, and one atomic layer of the earlier film can react in each cycle, or in the whole of a reactant's run by itself. Many windows rest on that depth. Pt2Si3 is left out, as it's unstable to PtSi and Si at 300 °C in all four functionals. Si or B that nothing takes up stays adsorbed, so its dose limits itself by assumption. Bare foreign adatoms that are under 1e-20 a site name no solid, unless the face also holds islands of them, or bare carbon chains.", "crowding": "A fragment's binding weakens as in DFT's layers of it, or of one with the same two or more atoms other than H, and steeply beyond the densest, which a small cell can make too sharp for a large ligand. Any other, and NH3, is raised by the layer's spreading pressure times its van der Waals footprint, and if it's volatile by at most its binding. Any attraction in DFT's layers is left out, unless single atoms gather into islands. A gas with a calculated vapour pressure counts as volatile above 1e-4 Pa, a sharp switch that can itself start or stop the growth. Only this cycle's own layers lend their curves, so another cycle on this face may crowd the same fragment differently. A molecule that may lie on top of the layer takes almost no room, so one that evaporates slowly can pile up past a layer. A metal complex's saddle is raised as its reactants are, and any other by the mean of its two sides. There are no hydrogen bonds between unlike species, so NH3 and H2O are hindered too much. In 5678 of our rev-vdW-DF2 calculations of a fragment or a saddle in a layer of another, made after this rule was chosen, the mean rise was 0.52 eV, and 0.80 eV by this rule, whose mean error was 0.50 eV (77% of the rises' mean size). 40% of those layers were of O, CO, Cl or F, and 75% on pure metals. A full layer can jam, since a step's products need their whole size in it, which can give a false lack of growth. Growth can be very sensitive to those sizes: making one residue 7% smaller cut one cycle's a hundredfold, and giving fragments that differ only in H their own sizes, in place of one, moved some onsets by over 200 K, in several functionals alike. The model also assumes that H crowds only H, that bare metal atoms crowd only each other, that a co-reactant's own O, N, halogen, Si, B, Al or Zn species crowd only each other (but for O beside a halide or oxide precursor), and that all the rest crowd each other. In DFT's layers those groups do crowd each other. The assumption stands in for a real layer's defects and for reactions on top of it, so the groups' amounts can add up to more than a real face holds. One further run has a single group. Where a layer was calculated in two cells, and its lone fragment binds more strongly in the wider one than in the narrower, that gain is left out, as is any smaller repulsion."}, "checks_against_measurements": ["This model missed our pass mark against published processes (70% of each outcome right, and temperatures within 50 K, better than guessing their median and 75% in order). So did an earlier version, whose cases guided its changes. It ran at its own doses, on flat faces, and is fitted to no case, but wasn't built blind to any. Growth counted, self-limited or not, at any temperature that the paper tried, unless one foreign solid stayed favoured. The figures are rev-vdW-DF2's. Its new cases are too few for a pass. Of 6 processes that grew the metal, it grew it in 3, but all of those are just old cases with one more dose. In 6 that grew an oxide or a nitride, it grew no metal, but nothing else either. For 7 precursors, its temperatures of decomposition were a mean 219 K from the published ones (42% of the absolute temperature; +162 K with its sign), or 120 K (23%; +40 K) if their carbon can become graphite, against 85 K for guessing their median. Many of the published ones are only upper bounds, and one is disputed. On the old cases, which are no test of the changes, it grew the metal in 19 of the 24 that did (RPBE in 4, and rev-vdW-DF2 in 2 if every adsorbate crowds every other), and wrongly in 3 of the 11 that didn't. It was off by 78 K (16%; +58 K) in 18 lowest reported temperatures of growth, against 47 K for guessing, and by 267 K (50%; +255 K) in 8 of decomposition, or 126 K (24%; +37 K) with graphite, against 86 K. Temperatures outside 50 to 650 °C count as those ends, and without graphite 9 of the 15 precursors didn't decompose below 650 °C. Most of the processes that grew the metal burn the ligands of Ru, Rh or Ir, and none confirms the model's growth from a chloride, or of a silicide or an aluminide.", "Against the tabulated enthalpies of 26 whole reactions of 12 precursors (halides, carbonyls and RuO₄), for each molecule of precursor, the mean absolute error was 1.57 eV (47% of the mean size) in rev-vdW-DF2, 1.59 (47%) in r²SCAN+rVV10, 1.94 (57%) in optB88-vdW and 1.76 (52%) in RPBE. Every one was too far uphill in every method, so the methods' spread doesn't show this error. VASP repeated three of them in all but RPBE, and was a further 0.05 to 0.36 eV uphill (2% to 13% of the error). In rev-vdW-DF2, 93 differences between them of over 0.3 eV (5.1 on average) were 15% off, and 95% had the right sign. So rev-vdW-DF2 missed our pass mark (0.5 eV and 15%). For 3 that burn two precursors' ligands, the mean absolute error was 5.53 eV (8.9% of the mean size) in rev-vdW-DF2, 4.46 (7.1%) in r²SCAN+rVV10, 5.67 (9.1%) in optB88-vdW and 4.88 (7.8%) in RPBE. So rev-vdW-DF2 missed our pass mark (the same).", "Against 15 barriers of small molecules on Ru, Rh, Ir and NiAl, derived from measurements (three are those of functionals that match molecular beams, one of them RPBE), the mean absolute error was 0.41 eV (46% of the mean size) in rev-vdW-DF2, 0.50 (55%) in r²SCAN+rVV10, 0.35 (39%) in optB88-vdW and 0.16 (18%) in RPBE. On average rev-vdW-DF2 put the 7 from the gas 0.56 eV (77%) too low, the 5 splittings on the surface 0.29 eV (31%) too low and the 3 recombinations 0.28 eV (22%) too high. In rev-vdW-DF2, 29 differences between them of over 0.2 eV (0.87 on average) were 58% off, and 86% had the right sign. So rev-vdW-DF2 missed our pass mark (0.2 eV and 25%, with differences under 50% off and 85% right in sign). RPBE met it. Trends between faces are barely tested. No measured case had a halogen, a precursor or a large ligand, or was on Mo or a silicide.", "Against 9 binding energies of H, O and small molecules on Ru, Rh and Ir, derived from measurements, the mean absolute error was 0.33 eV (29% of the mean size) in rev-vdW-DF2, 0.49 (43%) in r²SCAN+rVV10, 0.33 (29%) in optB88-vdW and 0.29 (25%) in RPBE. In rev-vdW-DF2, all of them were too strong. RPBE's error is mostly that of NH₃ and two alkanes, which it binds too weakly or not at all. In rev-vdW-DF2, 7 differences between them of over 0.2 eV (0.61 on average) were 25% off, and 100% had the right sign. So rev-vdW-DF2 missed our pass mark (0.2 eV and 25%, with differences under 50% off and 85% right in sign). Trends between faces are barely tested. No measured case had a halogen, a precursor or a large ligand, or was on Mo or a compound."], "this_network": {"fragments": 59, "steps": {"with a saddle": 78, "with no saddle on their lowest proposed path": 1, "with an estimated top": 1}, "layers": 11}, "how_steps_are_given": "Each functional's list is the reaction energy and the barrier (electronic, in eV), and log10 of the rate constant per second at 200, 300 and 400 °C. All are for the bare face, and count from reactants that lie apart, so crowding changes them. A rate is the constant times each reactant's coverage, and a landing's is for one site at its dose's pressure. The bonds and the prefactor are rev-vdW-DF2's, and the prefactor goes with the electronic barrier at 300 °C. The lists of fastest steps rank only scissions, chosen transfers and desorption, and not additions or most other reverse steps, which may be faster.", "cycle": {"simulation": "rev-vdW-DF2's at 500 °C", "outcome": "self-limited growth, with solid SiC favoured", "its last cycle's balance for each Pt atom, to two figures, without traces but with side reactions, which an endless supply of gas can make huge": "Pt(CH3)2(cod)(g) + SiH4(g) → PtSi(s) + 1.5 CH2CHCCH(g) + 0.37 C2H4(g) + C2H2(g) + 4.3 H2(g) + 1.3 CH3(g)", "route": "One closed route along that cycle's net flows, for one unit of PtSi. Others run beside it, so its net reaction needn't be the balance. On balance this route takes up no H2.", "net": {"reaction": "Pt(CH3)2(cod)(g) + SiH4(g) → PtSi(s) + 2 CH2CHCCH(g) + 4 H2(g) + 2 CH3(g)", "electronic energy, and free energy at 200, 300 and 400 °C with each gas at 1 bar, in eV": {"rev-vdW-DF2": [7.3, 1.86, 0.91, -0.04], "r²SCAN+rVV10": [7.37, 1.93, 0.98, 0.03], "optB88-vdW": [7.19, 1.75, 0.8, -0.15], "RPBE": [6.44, 1.0, 0.06, -0.9]}, "agreement": "The functionals agree on the sign at 300 °C, where they differ by up to 0.92 eV, or 134% of its mean size.", "by_other_methods": {"about": "Enthalpy at 298 K, partly from measurement. The gases and the solid's free atoms are in each method, in Gaussians, with rev-vdW-DF2's vibrations. The atoms condense by their elements' measured enthalpies of sublimation (CRC Handbook, 2000), and a compound forms from its elements in rev-vdW-DF2. It has no spin–orbit coupling, whose lowering of a heavy atom would put deposition further downhill. No rate or simulation uses it. Against the tabulated enthalpies of 12 reductions of gaseous halides and oxides by H₂, the mean absolute error was 0.46 eV (20% of the mean size) in ωB97M-V, 0.55 (23%) in ωB97M(2) and 0.35 (15%) in CCSD(T). So ωB97M-V missed our pass mark (0.5 eV and 15%). On the 26 reactions by which the slabs' methods were checked, the mean absolute error was 0.72 eV (21% of the mean size) in ωB97M-V, 0.85 (25%) in ωB97M(2) and 0.32 (9.4%) in CCSD(T). On the 3 that burn ligands, the mean absolute error was 1.68 eV (2.7% of the mean size) in ωB97M-V, 1.68 (2.7%) in ωB97M(2) and 0.32 (2.1%) in CCSD(T) (on the 1 that gave a value). No scored case had Rh or Ir.", "enthalpy_at_25_°C_eV": {"CCSD(T)": 6.1, "ωB97M-V": 6.13, "ωB97M(2)": 6.6}}}, "doses": [{"dose": "Pt(CH3)2(cod)", "sum": "Pt(CH3)2(cod)(g) + Si* → PtSi(s) + CH2CCHCHCHCHCC* + 3 H2(g) + 2 CH3(g)", "steps": [{"step": "Pt(CH3)2(cod)(g) → Pt(CH3)2(cod)*", "rev-vdW-DF2": [-2.03, 0.0, 3.6, 3.6, 3.6], "r²SCAN+rVV10": [-2.5, 0.0, 3.6, 3.6, 3.6], "optB88-vdW": [-2.13, 0.0, 3.6, 3.6, 3.6], "RPBE": [-0.22, 0.0, -0.1, -0.3, -0.5]}, {"step": "Pt(CH3)2(cod)* → Pt(CH3)(cod)* + CH3*, with no saddle by assumption", "note": "Many starts of Pt(CH3)2(cod)* fell apart as they relaxed on the learned potential PET-MAD, so the simulation lets it split and rejoin with no saddle, beside any path that has one. DFT didn't test that.", "reaction_energy_eV": {"rev-vdW-DF2": -1.43, "r²SCAN+rVV10": -1.63, "optB88-vdW": -1.37, "RPBE": -1.61}}, {"step": "Pt(CH3)(cod)* → Pt(cod)* + CH3*", "rev-vdW-DF2": [-1.39, 0.36, 8.8, 9.4, 9.8], "r²SCAN+rVV10": [-1.54, 0.34, 8.9, 9.5, 9.9], "optB88-vdW": [-1.31, 0.41, 8.2, 9.0, 9.5], "RPBE": [-1.76, 0.41, 8.2, 8.9, 9.4], "bonds_at_the_saddle": "Pt–C 2.40 Å", "log10_prefactor": 12.5}, {"step": "Pt(cod)* → Pt(cyclo[CH2CH2CHCHCH2CHCHCH])* + H*", "rev-vdW-DF2": [-0.63, 1.13, 2.1, 3.9, 5.1], "r²SCAN+rVV10": [-0.8, 1.22, 1.1, 3.0, 4.4], "optB88-vdW": [-0.61, 1.12, 2.2, 3.9, 5.2], "RPBE": [-0.06, 1.61, -3.0, -0.3, 1.6], "bonds_at_the_saddle": "C–H 1.59 Å", "log10_prefactor": 13.8}, {"step": "Pt(cyclo[CH2CH2CHCHCH2CHCHCH])* → Pt* + cyclo[CH2CH2CHCHCH2CHCHCH]*", "note": "Its lowest proposed path only rose, with no saddle, so the barrier is a lower bound for that path.", "rev-vdW-DF2": [0.73, 1.35, 0.6, 2.9, 4.6], "r²SCAN+rVV10": [0.76, 1.38, 0.2, 2.6, 4.3], "optB88-vdW": [0.65, 1.27, 1.4, 3.6, 5.1], "RPBE": [0.81, 1.11, 3.1, 5.0, 6.3], "log10_prefactor": 14.7}, {"step": "cyclo[CH2CH2CHCHCH2CHCHCH]* → cyclo[CH2CHCHCHCH2CHCHCH]* + H*", "rev-vdW-DF2": [-0.27, 0.88, 6.3, 7.7, 8.7], "r²SCAN+rVV10": [-0.4, 0.92, 5.9, 7.4, 8.4], "optB88-vdW": [-0.31, 0.89, 6.2, 7.6, 8.6], "RPBE": [-0.41, 0.8, 7.2, 8.5, 9.4], "bonds_at_the_saddle": "C–H 1.44 Å", "log10_prefactor": 15.5}, {"step": "cyclo[CH2CHCHCHCH2CHCHCH]* → cyclo[CH2CHCHCHCHCHCHCH]* + H*", "rev-vdW-DF2": [0.1, 0.84, 5.3, 6.6, 7.5], "r²SCAN+rVV10": [0.05, 0.85, 5.2, 6.5, 7.4], "optB88-vdW": [0.13, 0.85, 5.2, 6.5, 7.4], "RPBE": [0.16, 0.74, 6.3, 7.4, 8.2], "bonds_at_the_saddle": "C–H 1.49 Å", "log10_prefactor": 14.0}, {"step": "cyclo[CH2CHCHCHCHCHCHCH]* → cyclo[CCH2CHCHCHCHCHCH]* + H*", "rev-vdW-DF2": [-0.25, 1.1, 3.6, 5.4, 6.7], "r²SCAN+rVV10": [-0.38, 1.17, 2.9, 4.8, 6.2], "optB88-vdW": [-0.32, 1.11, 3.5, 5.3, 6.6], "RPBE": [-0.68, 0.7, 7.9, 8.9, 9.7], "bonds_at_the_saddle": "C–H 1.50 Å", "log10_prefactor": 15.1}, {"step": "cyclo[CCH2CHCHCHCHCHCH]* → cyclo[CCH2CCHCHCHCHCH]* + H*", "rev-vdW-DF2": [0.36, 1.55, -1.9, 0.7, 2.6], "r²SCAN+rVV10": [0.29, 1.66, -3.1, -0.3, 1.7], "optB88-vdW": [0.35, 1.61, -2.6, 0.2, 2.1], "RPBE": [0.27, 1.51, -1.5, 1.0, 2.8], "bonds_at_the_saddle": "C–H 1.76 Å", "log10_prefactor": 14.3}, {"step": "cyclo[CCH2CCHCHCHCHCH]* → cyclo[CCCH2CCHCHCHCH]* + H*", "rev-vdW-DF2": [0.42, 1.26, 1.2, 3.3, 4.7], "r²SCAN+rVV10": [0.32, 1.27, 1.0, 3.1, 4.6], "optB88-vdW": [0.46, 1.28, 1.0, 3.1, 4.6], "RPBE": [0.84, 1.5, -1.4, 1.1, 2.9], "bonds_at_the_saddle": "C–H 1.70 Å", "log10_prefactor": 14.3}, {"step": "cyclo[CCCH2CCHCHCHCH]* → CH2CCHCHCHCHCC*", "rev-vdW-DF2": [-0.33, 0.55, 8.6, 9.6, 10.3], "r²SCAN+rVV10": [-0.47, 0.56, 8.5, 9.5, 10.3], "optB88-vdW": [-0.41, 0.45, 9.6, 10.5, 11.1], "RPBE": [-0.84, 0.04, 13.0, 13.1, 13.1], "bonds_at_the_saddle": "C–C 2.19 Å", "log10_prefactor": 14.4}, {"step": "CH3* → CH3(g)", "times": "2", "rev-vdW-DF2": [3.03, 3.03, -14.7, -9.3, -5.6], "r²SCAN+rVV10": [3.08, 3.08, -15.2, -9.8, -6.0], "optB88-vdW": [2.99, 2.99, -14.3, -9.0, -5.3], "RPBE": [2.65, 2.65, -10.7, -6.0, -2.8], "log10_prefactor": 17.3}, {"step": "2 H* → H2*", "times": "3", "rev-vdW-DF2": [1.23, 1.66, -3.5, -0.6, 1.4], "r²SCAN+rVV10": [1.59, 1.9, -6.1, -2.7, -0.3], "optB88-vdW": [1.2, 1.7, -4.0, -1.0, 1.1], "RPBE": [1.2, 1.7, -3.9, -0.9, 1.2], "bonds_at_the_saddle": "H–H 0.98 Å", "log10_prefactor": 14.0}, {"step": "H2* → H2(g)", "times": "3", "rev-vdW-DF2": [0.05, 0.05, 11.8, 11.7, 11.6], "r²SCAN+rVV10": [0.05, 0.05, 11.8, 11.8, 11.7], "optB88-vdW": [0.07, 0.07, 11.6, 11.5, 11.5], "RPBE": [-0.01, 0.0, 12.4, 12.3, 12.1], "log10_prefactor": 12.2}, {"step": "Pt* → Pt(s)", "reaction_energy_eV": {"rev-vdW-DF2": -0.51, "r²SCAN+rVV10": -0.51, "optB88-vdW": -0.49, "RPBE": -0.42}}, {"step": "Pt(s) + Si* → PtSi(s)", "reaction_energy_eV": {"rev-vdW-DF2": -1.54, "r²SCAN+rVV10": -1.6, "optB88-vdW": -1.52, "RPBE": -1.53}}]}, {"dose": "SiH4", "sum": "SiH4(g) → 2 H2(g) + Si*", "steps": [{"step": "SiH4(g) → SiH4*", "rev-vdW-DF2": [-0.22, 0.0, 5.2, 5.1, 5.1], "r²SCAN+rVV10": [-0.24, 0.0, 5.2, 5.1, 5.1], "optB88-vdW": [-0.28, 0.0, 5.2, 5.1, 5.1], "RPBE": [0.13, 0.13, 2.7, 3.2, 3.6]}, {"step": "SiH4* → SiH3* + H*", "rev-vdW-DF2": [-1.32, 0.4, 7.7, 8.3, 8.8], "r²SCAN+rVV10": [-1.63, 0.3, 8.7, 9.2, 9.5], "optB88-vdW": [-1.26, 0.49, 6.7, 7.6, 8.1], "RPBE": [-1.31, 0.53, 6.3, 7.2, 7.8], "bonds_at_the_saddle": "Si–H 1.69 Å", "log10_prefactor": 11.8}, {"step": "SiH3* → SiH2* + H*", "rev-vdW-DF2": [-0.28, 0.72, 4.3, 5.6, 6.5], "r²SCAN+rVV10": [-0.41, 0.74, 4.1, 5.4, 6.3], "optB88-vdW": [-0.21, 0.81, 3.4, 4.8, 5.8], "RPBE": [-0.11, 0.95, 1.8, 3.5, 4.7], "bonds_at_the_saddle": "Si–H 1.77 Å", "log10_prefactor": 11.9}, {"step": "SiH2* → SiH* + H*", "rev-vdW-DF2": [-0.39, 0.61, 7.3, 8.3, 9.0], "r²SCAN+rVV10": [-0.42, 0.65, 6.9, 8.0, 8.7], "optB88-vdW": [-0.35, 0.68, 6.6, 7.7, 8.5], "RPBE": [-0.4, 0.62, 7.3, 8.3, 9.0], "bonds_at_the_saddle": "Si–H 1.89 Å", "log10_prefactor": 13.7}, {"step": "SiH* → Si* + H*", "rev-vdW-DF2": [-0.32, 0.44, 9.1, 9.8, 10.3], "r²SCAN+rVV10": [-0.53, 0.49, 8.6, 9.4, 9.9], "optB88-vdW": [-0.29, 0.46, 8.8, 9.6, 10.1], "RPBE": [-0.44, 0.46, 8.8, 9.6, 10.1], "bonds_at_the_saddle": "Si–H 1.93 Å", "log10_prefactor": 13.6}, {"step": "2 H* → H2*", "times": "2", "values": "as above"}, {"step": "H2* → H2(g)", "times": "2", "values": "as above"}]}, {"dose": "H2", "sum": "CH2CCHCHCHCHCC* + H2(g) → 2 CH2CHCCH(g)", "steps": [{"step": "CH2CCHCHCHCHCC* → CH2CCHCH* + CHCHCC*", "rev-vdW-DF2": [-0.12, 2.01, -8.5, -4.9, -2.4], "r²SCAN+rVV10": [-0.32, 2.06, -9.0, -5.3, -2.7], "optB88-vdW": [-0.15, 2.09, -9.4, -5.6, -2.9], "RPBE": [-0.18, 2.44, -13.1, -8.7, -5.6], "bonds_at_the_saddle": "C–C 2.08 Å", "log10_prefactor": 12.8}, {"step": "CH2CCHCH* → CH2CCHC* + H*", "rev-vdW-DF2": [1.14, 2.3, -10.0, -5.9, -3.1], "r²SCAN+rVV10": [1.11, 2.42, -11.3, -7.0, -4.0], "optB88-vdW": [1.2, 2.39, -11.0, -6.8, -3.8], "RPBE": [1.23, 2.48, -11.9, -7.5, -4.4], "bonds_at_the_saddle": "C–H 1.74 Å", "log10_prefactor": 14.3}, {"step": "CH2CCHC* → CH2C* + CHC*", "rev-vdW-DF2": [0.94, 1.81, -3.8, -0.5, 1.8], "r²SCAN+rVV10": [0.91, 1.85, -4.3, -0.9, 1.4], "optB88-vdW": [0.8, 1.68, -2.4, 0.6, 2.7], "RPBE": [0.66, 1.68, -2.4, 0.6, 2.7], "bonds_at_the_saddle": "C–C 2.40 Å", "log10_prefactor": 15.3}, {"step": "H2(g) → H2*", "rev-vdW-DF2": [-0.05, 0.0, 5.8, 5.7, 5.7], "r²SCAN+rVV10": [-0.05, 0.0, 5.8, 5.7, 5.7], "optB88-vdW": [-0.07, 0.0, 5.8, 5.7, 5.7], "RPBE": [0.01, 0.01, 5.8, 5.7, 5.7]}, {"step": "CH2C* → CHC* + H*", "rev-vdW-DF2": [-0.18, 0.81, 6.2, 7.4, 8.3], "r²SCAN+rVV10": [-0.32, 0.79, 6.5, 7.7, 8.5], "optB88-vdW": [-0.2, 0.86, 5.7, 7.1, 8.0], "RPBE": [-0.2, 0.88, 5.5, 6.9, 7.8], "bonds_at_the_saddle": "C–H 1.35 Å", "log10_prefactor": 14.6}, {"step": "CHC* → C2* + H*", "rev-vdW-DF2": [0.89, 1.98, -7.4, -4.0, -1.5], "r²SCAN+rVV10": [0.77, 1.98, -7.3, -3.9, -1.5], "optB88-vdW": [0.93, 2.06, -8.2, -4.6, -2.1], "RPBE": [1.04, 2.19, -9.6, -5.7, -3.1], "bonds_at_the_saddle": "C–H 1.63 Å", "log10_prefactor": 13.5}, {"step": "CHC* + C2* → CCHCC*", "rev-vdW-DF2": [-1.48, 0.61, 5.1, 6.2, 7.0], "r²SCAN+rVV10": [-1.42, 0.72, 3.9, 5.2, 6.1], "optB88-vdW": [-1.41, 4.5, 5.7, 6.5], "RPBE": [-1.15, 0.88, 2.3, 3.9, 5.0], "bonds_at_the_saddle": "C–C 2.15 Å", "log10_prefactor": 11.6}, {"step": "H2* → 2 H*", "rev-vdW-DF2": [-1.23, 0.43, 6.1, 6.7, 7.1], "r²SCAN+rVV10": [-1.59, 0.31, 7.4, 7.8, 8.0], "optB88-vdW": [-1.2, 0.5, 5.3, 6.1, 6.6], "RPBE": [-1.2, 0.5, 5.4, 6.1, 6.6], "bonds_at_the_saddle": "H–H 0.98 Å", "log10_prefactor": 10.5}, {"step": "CCHCC* + H* → CHCHCC*", "rev-vdW-DF2": [-0.73, 1.08, 2.3, 4.2, 5.5], "r²SCAN+rVV10": [-0.71, 1.19, 1.1, 3.2, 4.7], "optB88-vdW": [-0.75, 1.14, 1.6, 3.6, 5.0], "RPBE": [-0.99, 1.1, 2.0, 3.9, 5.3], "bonds_at_the_saddle": "C–H 1.48 Å", "log10_prefactor": 13.7}, {"step": "CHCHCC* + H* → CH2CHCC*", "times": "2", "rev-vdW-DF2": [0.29, 1.37, -1.0, 1.4, 3.1], "r²SCAN+rVV10": [0.39, 1.54, -2.8, -0.1, 1.9], "optB88-vdW": [0.32, 1.46, -1.9, 0.7, 2.5], "RPBE": [0.53, 1.49, -2.2, 0.4, 2.3], "bonds_at_the_saddle": "C–H 1.56 Å", "log10_prefactor": 13.5}, {"step": "CH2CHCC* + H* → CH2CHCCH*", "times": "2", "rev-vdW-DF2": [-0.69, 1.31, 0.3, 2.7, 4.3], "r²SCAN+rVV10": [-0.58, 1.53, -2.0, 0.8, 2.7], "optB88-vdW": [-0.68, 1.38, -0.4, 2.1, 3.8], "RPBE": [-0.86, 1.32, 0.2, 2.5, 4.2], "bonds_at_the_saddle": "C–H 1.61 Å", "log10_prefactor": 14.2}, {"step": "CH2CHCCH* → CH2CHCCH(g)", "times": "2", "rev-vdW-DF2": [2.86, 2.86, -11.1, -5.9, -2.3], "r²SCAN+rVV10": [3.32, 3.32, -16.0, -9.9, -5.7], "optB88-vdW": [2.84, 2.84, -10.8, -5.7, -2.1], "RPBE": [2.11, 2.11, -3.1, 0.7, 3.3], "log10_prefactor": 19.3}]}]}, "competing_reactions": {"fastest_steps_of_each_reactant_and_ligand": {"Pt(CH3)2(cod)*": [{"step": "Pt(CH3)2(cod)* → Pt(CH3)(cod)* + CH3*, with no saddle by assumption", "values": "as above"}, {"step": "Pt(CH3)2(cod)* → Pt(CH3)(cod)* + CH3*", "note": "Its top is the highest of several saddles.", "rev-vdW-DF2": [-1.43, 0.39, 8.5, 9.2, 9.7], "r²SCAN+rVV10": [-1.63, 0.42, 8.1, 8.9, 9.5], "optB88-vdW": [-1.37, 0.44, 8.0, 8.8, 9.4], "RPBE": [-1.61, 0.42, 8.2, 8.9, 9.5], "bonds_at_the_saddle": "Pt–C 2.29 Å", "log10_prefactor": 12.7}, {"step": "Pt(CH3)2(cod)* → Pt(CH3)2* + cod*", "note": "Its top is the highest of several saddles.", "rev-vdW-DF2": [-0.9, 3.6, 5.5, 6.8], "r²SCAN+rVV10": [-1.0, 1.13, 2.4, 4.5, 6.0], "optB88-vdW": [-0.87, 1.02, 3.4, 5.4, 6.7], "RPBE": [-1.72, 7.3, 8.5, 9.4], "bonds_at_the_saddle": "Pt–C 2.30 Å", "log10_prefactor": 14.4}, {"step": "Pt(CH3)2(cod)* → Pt(CH3)2(cod)(g)", "rev-vdW-DF2": [2.03, 2.03, -2.5, 1.2, 3.7], "r²SCAN+rVV10": [2.5, 2.5, -7.5, -3.0, 0.2], "optB88-vdW": [2.13, 2.13, -3.6, 0.3, 2.9], "RPBE": [0.22, 0.22, 13.0, 13.1, 13.1], "log10_prefactor": 19.0}], "SiH4*": [{"step": "SiH4* → SiH4(g)", "rev-vdW-DF2": [0.22, 0.22, 11.7, 12.0, 12.1], "r²SCAN+rVV10": [0.24, 0.24, 11.6, 11.8, 11.9], "optB88-vdW": [0.28, 0.28, 11.1, 11.4, 11.6], "RPBE": [-0.13, 0.0, 13.0, 13.1, 13.1], "log10_prefactor": 13.9}, {"step": "SiH4* → SiH3* + H*", "values": "as above"}], "H2*": [{"step": "H2* → H2(g)", "values": "as above"}, {"step": "H2* → 2 H*", "values": "as above"}], "CH3*": [{"step": "CH3* → CH2* + H*", "rev-vdW-DF2": [0.87, 1.88, -6.5, -3.2, -0.9], "r²SCAN+rVV10": [0.83, 2.0, -7.8, -4.3, -1.8], "optB88-vdW": [0.9, 1.95, -7.2, -3.8, -1.4], "RPBE": [1.0, 2.07, -8.6, -4.9, -2.3], "bonds_at_the_saddle": "C–H 1.79 Å", "log10_prefactor": 13.3}, {"step": "CH3* → CH3(g)", "values": "as above"}], "cod*": [{"step": "cod* → cyclo[CH2CH2CHCHCH2CHCHCH]* + H*", "rev-vdW-DF2": [-0.43, 1.09, 2.1, 3.9, 5.1], "r²SCAN+rVV10": [-0.61, 1.1, 2.0, 3.8, 5.1], "optB88-vdW": [-0.38, 1.22, 0.8, 2.8, 4.2], "RPBE": [0.26, 1.78, -5.1, -2.1, 0.0], "bonds_at_the_saddle": "C–H 1.44 Å", "log10_prefactor": 13.5}, {"step": "cod* → cod(g)", "rev-vdW-DF2": [1.95, 1.95, -1.8, 1.7, 4.1], "r²SCAN+rVV10": [2.31, 2.31, -5.6, -1.4, 1.4], "optB88-vdW": [1.98, 1.98, -2.1, 1.5, 3.9], "RPBE": [1.0, 1.0, 8.3, 10.0, 11.2], "log10_prefactor": 18.8}]}, "the_precursor_alone": {"about": "One dose and purge of the precursor on the clean face at 400 °C, in rev-vdW-DF2's simulation.", "gases_given_off_less_taken_up_per_nm2": {"H2(g)": 9.1, "CH3(g)": 4.0, "Pt(CH3)2(cod)(g)": -2.8, "C2H4(g)": 0.79, "CH4(g)": 0.012}, "left_on_each_nm2": {"CH2CCHCHCHCHCC*": 2.8}, "one_of_its_routes": "PtSi(s) + Pt(CH3)2(cod)(g) → Pt2Si(s) + CH2CCHCHCHCHCC* + 3 H2(g) + 2 CH3(g)", "steps": [{"step": "Pt(CH3)2(cod)(g) → Pt(CH3)2(cod)*", "values": "as above"}, {"step": "Pt(CH3)2(cod)* → Pt(CH3)(cod)* + CH3*, with no saddle by assumption", "values": "as above"}, {"step": "Pt(CH3)(cod)* → Pt(cod)* + CH3*", "values": "as above"}, {"step": "Pt(cod)* → Pt(cyclo[CH2CH2CHCHCH2CHCHCH])* + H*", "values": "as above"}, {"step": "Pt(cyclo[CH2CH2CHCHCH2CHCHCH])* → Pt* + cyclo[CH2CH2CHCHCH2CHCHCH]*", "values": "as above"}, {"step": "cyclo[CH2CH2CHCHCH2CHCHCH]* → cyclo[CH2CHCHCHCH2CHCHCH]* + H*", "values": "as above"}, {"step": "cyclo[CH2CHCHCHCH2CHCHCH]* → cyclo[CH2CHCHCHCHCHCHCH]* + H*", "values": "as above"}, {"step": "cyclo[CH2CHCHCHCHCHCHCH]* → cyclo[CCH2CHCHCHCHCHCH]* + H*", "values": "as above"}, {"step": "cyclo[CCH2CHCHCHCHCHCH]* → cyclo[CCH2CCHCHCHCHCH]* + H*", "values": "as above"}, {"step": "cyclo[CCH2CCHCHCHCHCH]* → cyclo[CCCH2CCHCHCHCH]* + H*", "values": "as above"}, {"step": "cyclo[CCCH2CCHCHCHCH]* → CH2CCHCHCHCHCC*", "values": "as above"}, {"step": "CH3* → CH3(g)", "times": "2", "values": "as above"}, {"step": "2 H* → H2*", "times": "3", "values": "as above"}, {"step": "H2* → H2(g)", "times": "3", "values": "as above"}, {"step": "Pt* → Pt(s)", "values": "as above"}, {"step": "2 PtSi(s) → Pt2Si(s) + Si*", "reaction_energy_eV": {"rev-vdW-DF2": 0.81, "r²SCAN+rVV10": 0.72, "optB88-vdW": 0.77, "RPBE": 0.7}}, {"step": "Pt(s) + Si* → PtSi(s)", "values": "as above"}]}, "by_thermodynamics": {"about": "Each reactant's most favourable overall reaction by itself or with the film, whatever its rate, among the calculated solids and this network's gases, by rev-vdW-DF2's free energy at 300 °C.", "Pt(CH3)2(cod)": {"reaction": "PtSi(s) + Pt(CH3)2(cod)(g) → Pt2Si(s) + 11/2 C(s) + 9/2 CH4(g)", "electronic energy, and free energy at 200, 300 and 400 °C with each gas at 1 bar, in eV": {"rev-vdW-DF2": [-5.23, -7.67, -8.12, -8.56], "r²SCAN+rVV10": [-5.54, -7.97, -8.42, -8.86], "optB88-vdW": [-5.32, -7.75, -8.21, -8.64], "RPBE": [-5.04, -7.47, -7.92, -8.36]}, "agreement": "The functionals agree on the sign at 300 °C, where they differ by up to 0.50 eV, or 6% of its mean size."}, "SiH4": {"reaction": "SiH4(g) → Si(s) + 2 H2(g)", "electronic energy, and free energy at 200, 300 and 400 °C with each gas at 1 bar, in eV": {"rev-vdW-DF2": [-0.24, -0.74, -0.84, -0.94], "r²SCAN+rVV10": [-0.18, -0.69, -0.78, -0.88], "optB88-vdW": [-0.2, -0.7, -0.8, -0.9], "RPBE": [0.0, -0.51, -0.6, -0.7]}, "agreement": "The functionals agree on the sign at 300 °C, where they differ by up to 0.24 eV, or 32% of its mean size."}, "H2": "none"}, "decomposition_in_the_gas": {"method": "Single points in Gaussian bases in our DFT code, on PBE0-D3(BJ) structures, for the single steps that a search with the learned potential OrbMol-v2 found likeliest. Saddles have transition-state theory's rates, and bonds that break without one a ceiling, from rejoining at every collision. The rates are for 10 Pa of the vapour in 100 Pa of N2, and are forward ones alone, so less is lost where the products rejoin. Surfaces, chains and routes of several steps aren't counted, and can be far faster. Against 5 measured rates of silanes' and aluminium alkyls' eliminations at high pressure, the rates were off by a mean factor of 18.1 in ωB97M-V, 19.8 in PBE0-D3(BJ) and 86.0 in r²SCAN-D4. As free-energy barriers, in ωB97M-V, 8 differences between them of over 0.2 eV (0.68 on average) were 29% off, and 100% had the right sign. So ωB97M-V missed our pass mark (tenfold, with differences under 50% off and 85% right in sign). No transition metal's rate was checked, nor the slowing at low pressure. These rates aren't in the simulation.", "Pt(CH3)2(cod)": {"fastest_at_400_°C": "Pt(CH3)2(cod) → Pt(CH3)2 + cod", "doubts": ["The total lacks Pt(CH3)2(cod) → Pt(cod) + C2H6, which has no rate but may be faster.", "A cyclic diene can pass its hydrogens to the metal and on to another ligand, or lose them as H2, in several steps, which the total lacks."], "log10 of a ceiling on the calculated channels' forward rate per second at 200, 300 and 400 °C": {"ωB97M-V": [-5.3, -0.9, 2.2], "PBE0-D3(BJ)": [-5.6, -1.1, 2.0], "r²SCAN-D4": [-6.0, -1.4, 1.7], "ωB97M(2)": [-8.2, -3.2, 0.2], "CCSD(T)": [-5.4, -0.9, 2.2]}}, "SiH4": {"fastest_at_400_°C": "SiH4 → SiH2 + H2", "doubts": ["This molecule is one of the check's. At 837 °C and high pressure, ωB97M-V's rate for single molecules is 7.4 times too slow."], "log10 of the calculated channels' forward rate per second at 200, 300 and 400 °C": {"ωB97M-V": [-13.9, -9.4, -6.3], "PBE0-D3(BJ)": [-14.8, -10.2, -6.9], "r²SCAN-D4": [-15.2, -10.5, -7.2], "ωB97M(2)": [-14.9, -10.2, -7.0], "CCSD(T)": [-14.4, -9.8, -6.7]}}, "H2": {"fastest_at_400_°C": "H2 → 2 H", "log10 of a ceiling on the calculated channels' forward rate per second at 200, 300 and 400 °C": {"ωB97M-V": [-39.8, -31.6, -25.8], "PBE0-D3(BJ)": [-38.0, -30.1, -24.5], "r²SCAN-D4": [-39.4, -31.3, -25.6], "ωB97M(2)": [-39.8, -31.6, -25.8], "CCSD(T)": [-40.2, -31.9, -26.1]}}}}, "simulated_growth": {"about": "Simulated every 25 °C. Growth is the metal's atoms a nm² in the last cycle, and counts from 0.15. It's unlimited, as in chemical vapour deposition, if it's over 30 or if a dose of the precursor by itself still deposits over a quarter as much after 200 to 1,900 s of it, on the shared steps, which lack any traps or routes that this cycle's add. That deposit may then still be changing, by tenfold or more. What one reactant deposits otherwise is named at about that share, and etching is a net loss of the metal. Such rates assume an endless supply of gas. Self-limited growth needn't be saturated, since the cycle may clear the residues that stop a reactant by itself. A window is where growth is self-limited, the metal's share of the deposit is within 9 at.% of the film's, the precursor doesn't go on depositing with its residues, and no foreign solid is named. One is named only if it's favoured at the end of every dose (in unlimited growth, of the precursor's), among the elements and the incomplete set of compounds, nearly all binary, that were calculated. The face also has to hold over one atom a nm² of each of its foreign elements, even if only in whole ligands, so a solid may be favoured within a window too. Of several, the one that gains most for each of its atoms is named, though another may be more stable. All four functionals put every checked deposition from a halide, a carbonyl or RuO4 too far uphill, by about half of its enthalpy's mean size, so a lack of growth, or etching, may be false even where they agree.", "doubt": "Any metal from the precursor by itself grows at this compound face's rates, though it would soon cover the face, so such growth may be false. The precursor's carbon has no sink in the model's main runs, so any that stays shuts the face, and limits the growth by assumption. A lack of deposition by the precursor alone, or a window's upper end, is therefore no sign that it's stable. In the other limit, if its carbon can also become graphite with no barrier, which may be too easy, the precursor alone first goes on depositing at 550 °C in rev-vdW-DF2. Only bare C atoms and chains become graphite, so any other fragments can jam the face, and delay that by over 100 K. Near or below the simulated amounts of Si*, DFT's layers rebuild the face or react, so their saturation is unsure, and a real face may go on reacting.", "rev-vdW-DF2": {"outcomes": {"50 to 200 °C": "no growth of PtSi", "225 to 250 °C": "no growth of PtSi, with solid C favoured", "275 to 350 °C": "no growth of PtSi, with solid SiC favoured", "375 to 450 °C": "no growth of PtSi", "475 °C": "no growth of PtSi, with solid SiC favoured", "500 to 550 °C": "self-limited growth, with solid SiC favoured", "575 to 650 °C": "self-limited growth"}, "°C": [100, 150, 200, 250, 300, 350, 400], "Pt in a cycle": [0.0057, 0, 0, 0, 0, 0, 0], "Si in a cycle": [0.0057, 0, 0, 0, 0, 0, 0], "Pt from the precursor alone, with no sink for its carbon": [0.0066, 0, 0, 0.012, 0, 0, 0], "Pt from the precursor alone, if its residues can form solids, and its carbon graphite, with no barrier": [0.0066, 0, 0, 0.012, 0, 0, 0], "still_changing_in_the_last_cycle": "100, 200 and 250 °C", "C left in broken ligands by its first dose": [8.1, 10, 11, 11, 11, 17, 22], "at_400_°C_where_the_cycles_give_no_growth": {"left_on_each_nm2": {"Si*": 16, "CH2CCHCHCHCHCC*": 2.7, "CH2CCHCH*": 0.24, "H*": 0.061}, "most_limiting_step": "CH2CCHCHCHCHCC* → CH2CCHCH* + CHCHCC*, in the dose and purge of SiH4. Its barrier on the bare face is 2.01 eV. Made ten times faster both ways, it raises the growth a few cycles later from 0.00089 to 0.0036, the most of 21 tried that pile up no residue. Over the last 20 of 200 more cycles the mean growth is 0.0026 with that haste, and 0.00088 without."}}, "r²SCAN+rVV10": {"outcomes": {"50 to 325 °C": "no growth of PtSi", "350 to 425 °C": "no growth of PtSi, with solid SiC favoured", "450 to 475 °C": "no growth of PtSi", "500 °C": "no growth of PtSi, with solid SiC favoured", "525 to 600 °C": "self-limited growth, with solid SiC favoured", "625 to 650 °C": "self-limited growth"}, "°C": [100, 150, 200, 250, 300, 350, 400], "Pt in a cycle": [0.0052, 0, 0, 0, 0, 0, 0], "Si in a cycle": [0.0053, 0, 0, 0, 0, 0, 0], "Pt from the precursor alone, with no sink for its carbon": [0, 0, 0.006, 0, 0, 0, 0], "Pt from the precursor alone, if its residues can form solids, and its carbon graphite, with no barrier": [0, 0, 0.006, 0, 0, 0, 0], "still_changing_in_the_last_cycle": "200 °C", "C left in broken ligands by its first dose": [0.85, 9.7, 11, 11, 17, 23, 23], "at_400_°C_where_the_cycles_give_no_growth": {"left_on_each_nm2": {"Si*": 16, "CH2CCHCHCHCHCC*": 2.9, "H*": 1.9}, "most_limiting_step": "cyclo[CH2CH2CHCHCH2CHCHCH]* + H* → cod*, in the dose and purge of H2. Its barrier on the bare face is 1.72 eV. Made ten times faster both ways, it raises the growth a few cycles later from 0.0007 to 0.004, the most of 18 tried that pile up no residue. Over the last 20 of 200 more cycles the mean growth is 0.0056 with that haste, and 0.0007 without."}}, "optB88-vdW": {"outcomes": {"50 to 225 °C": "no growth of PtSi", "250 to 275 °C": "no growth of PtSi, with solid C favoured", "300 to 325 °C": "no growth of PtSi, with solid SiC favoured", "350 to 450 °C": "no growth of PtSi", "475 to 500 °C": "no growth of PtSi, with solid SiC favoured", "525 to 575 °C": "self-limited growth, with solid SiC favoured", "600 to 650 °C": "self-limited growth"}, "°C": [100, 150, 200, 250, 300, 350, 400], "Pt in a cycle": [0, 0, 0, 0, 0, 0, 0], "Si in a cycle": [0, 0, 0, 0, 0, 0, 0], "Pt from the precursor alone, with no sink for its carbon": [0.012, 0, 0, 0.014, 0, 0, 0], "Pt from the precursor alone, if its residues can form solids, and its carbon graphite, with no barrier": [0.012, 0, 0, 0.014, 0, 0, 0], "C left in broken ligands by its first dose": [8.6, 10, 11, 11, 12, 19, 23], "at_400_°C_where_the_cycles_give_no_growth": {"left_on_each_nm2": {"Si*": 16, "CH2CCHCHCHCHCC*": 2.9, "H*": 0.12}}}, "RPBE": {"outcomes": {"50 to 225 °C": "no growth of PtSi", "250 to 300 °C": "no growth of PtSi, with solid C favoured", "325 °C": "no growth of PtSi", "350 to 525 °C": "no growth of PtSi, with solid SiC favoured", "550 to 575 °C": "self-limited growth, with solid SiC favoured", "600 to 650 °C": "unlimited growth, with solid C favoured"}, "°C": [100, 150, 200, 250, 300, 350, 400], "Pt in a cycle": [0, 0, 0, 0, 0.0052, 0, 0], "Si in a cycle": [0, 0, 0.0059, 0, 0.0052, 0, 0], "Pt from the precursor alone, with no sink for its carbon": [0, 0, 0.0071, 0, 0.008, 0, 0], "Pt from the precursor alone, if its residues can form solids, and its carbon graphite, with no barrier": [0, 0, 0.0071, 0, 0.008, 0, 0], "still_changing_in_the_last_cycle": "300 and 550 °C", "C left in broken ligands by its first dose": [0, 0, 0.035, 0.86, 4.3, 4.2, 4.2], "at_400_°C_where_the_cycles_give_no_growth": {"left_on_each_nm2": {"Si*": 11, "CH2CCHCHCHCHCC*": 2.5, "H*": 0.1}, "most_limiting_step": "Pt(CH3)2(cod)* → Pt(CH3)2* + cod*, in the dose and purge of Pt(CH3)2(cod). Its barrier on the bare face is 0.67 eV. Made ten times faster both ways, it raises the growth a few cycles later from 4.3e-05 to 0.00039, the most of 18 tried that pile up no residue. Over the last 20 of 200 more cycles the mean growth is 0.00039 with that haste, and 4.5e-05 without."}}, "rev-vdW-DF2, if every adsorbate crowds every other": {"50 to 375 °C": "no growth of PtSi", "400 to 600 °C": "no growth of PtSi, with solid C favoured", "625 °C": "self-limited growth, off the film's composition, with solid C favoured", "650 °C": "self-limited growth"}}, "one_simulated_cycle": {"about": "Cycle 12 of rev-vdW-DF2's simulation at 500 °C, on each nm². Only the largest amounts are given.", "doses": [{"dose": "Pt(CH3)2(cod)", "gases_given_off_less_taken_up": {"H2(g)": 3.3, "CH3(g)": 1.3, "Pt(CH3)2(cod)(g)": -0.97, "C2H4(g)": 0.32, "C2H2(g)": 0.064}, "left_after_its_purge": {"Si*": 15, "CH2CCHCHCHCHCC*": 1.6, "CH2CCHCH*": 1.2, "CHCHCC*": 0.51}, "change_in_solids": {"PtSi(s)": 0.92}}, {"dose": "SiH4", "gases_given_off_less_taken_up": {"H2(g)": 2.1, "SiH4(g)": -0.97, "C2H2(g)": 0.12}, "left_after_its_purge": {"Si*": 16, "CH2CCHCHCHCHCC*": 1.6, "CH2CCHCH*": 1.0, "CHCHCC*": 0.61}, "change_in_solids": {"PtSi(s)": 0.054}}, {"dose": "H2", "gases_given_off_less_taken_up": {"CH2CHCCH(g)": 1.4, "H2(g)": -1.2, "C2H2(g)": 0.79, "C2H4(g)": 0.039}, "left_after_its_purge": {"Si*": 16, "CH2CCHCH*": 1.4, "CHCHCC*": 0.6, "CH2CCHCHCHCHCC*": 0.56}, "change_in_solids": {}}]}, "simulated_window_up_to_400_°C": {"rev-vdW-DF2": "none", "r²SCAN+rVV10": "none", "optB88-vdW": "none", "RPBE": "none", "agreement": "No functional has one.", "rev-vdW-DF2, if every adsorbate crowds every other": "none"}}